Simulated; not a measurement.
{"series": "Capture at the (0/-1) level of F_i in bixbyite In₂O₃, alone and with a neighbouring defect", "what_changes": "the neighbour", "about": "These values are gathered from the members' own records, and the series may have further members that aren't given here. A pair of members is compared in the methods that have both. The methods disagree on it if two put it in opposite orders, each by more than any stated margin, and it's otherwise too close to tell if one is within that margin. Signs are counted likewise. A percentage is null where the mean size is within the margin. Agreement between methods doesn't show that they're right.", "quantities": [{"quantity": "the level above the valence band, in eV", "methods_and_checks": ["DFT, in supercells of 120 to 224 sites, with the screened hybrid HSE06, r²SCAN with 1/ε∞ of exact exchange (DD-r²SCAN), the middle-range hybrid HISS and plain r²SCAN. Each has its own band edges and its own curves, along the line between the two charges' minima. A small v is a vacancy. HSE06's levels passed their lab check, missing 55 measured ones, mostly in Si, Ge and GaN, by 0.13 eV on average (10% of the gap), while HISS's and r²SCAN's failed it. HSE06's differences within a host missed by 0.14 eV, nearly their own mean size, its only three in oxides were about 0.4 eV too shallow, and no gate oxide or silicon nitride was checked."], "members": [{"member": "F_i", "note": "Its own record has further notes.", "HSE06": 0.99, "DD-r²SCAN": 1.55, "HISS": 1.53, "r²SCAN": 0.3}, {"member": "v_In–F_i", "note": "It lies on site 2 of In's 2 kinds (6 O at a mean 2.19 Å in the crystal). -1 is never the stable charge. Its own record has further notes. The search for starts, in HSE06 or r²SCAN, met a state well under its own lowest v_In–F_i(0), at this charge or another, in which the host had rearranged further or another defect had formed. That state wasn't taken as a start. The search for starts, in HSE06 or r²SCAN, met a state well under its own lowest v_In–F_i(-1), at this charge or another, in which the host had rearranged further or another defect had formed. That state wasn't taken as a start.", "HSE06": 2.04, "DD-r²SCAN": 2.51, "HISS": 2.45, "r²SCAN": 1.37}, {"member": "F_i–F_i", "note": "Its own record has further notes. The search for starts, in HSE06 or r²SCAN, met a state well under its own lowest F_i–F_i(0), at this charge or another, in which the host had rearranged further or another defect had formed. That state wasn't taken as a start.", "HSE06": 0.92, "DD-r²SCAN": 1.48, "HISS": 1.46, "r²SCAN": 0.23}, {"member": "Mg_In–F_i", "note": "It lies on site 1 of In's 2 kinds (6 O at a mean 2.18 Å in the crystal). Its own record has further notes. The search for starts, in HSE06 or r²SCAN, met a state well under its own lowest Mg_In–F_i(0), at this charge or another, in which the host had rearranged further or another defect had formed. That state wasn't taken as a start. The search for starts, in HSE06 or r²SCAN, met a state well under its own lowest Mg_In–F_i(-1), at this charge or another, in which the host had rearranged further or another defect had formed. That state wasn't taken as a start.", "HSE06": 0.7, "DD-r²SCAN": 1.21, "r²SCAN": 0.24}, {"member": "Zn_In–F_i", "note": "It lies on site 1 of In's 2 kinds (6 O at a mean 2.18 Å in the crystal). Its own record has further notes. The search for starts, in HSE06 or r²SCAN, met a state well under its own lowest Zn_In–F_i(0), at this charge or another, in which the host had rearranged further or another defect had formed. That state wasn't taken as a start.", "HSE06": 0.91, "DD-r²SCAN": 1.29, "HISS": 1.19}, {"member": "Ga_In–F_i", "note": "It lies on site 1 of In's 2 kinds (6 O at a mean 2.18 Å in the crystal).", "HSE06": 1.19, "DD-r²SCAN": 1.76, "HISS": 1.74, "r²SCAN": 0.5}]}, {"quantity": "the mean of the two charges' relaxation energies, in eV", "methods_and_checks": ["DFT, in supercells of 120 to 224 sites, with the screened hybrid HSE06, r²SCAN with 1/ε∞ of exact exchange (DD-r²SCAN), the middle-range hybrid HISS and plain r²SCAN. Each has its own band edges and its own curves, along the line between the two charges' minima. A small v is a vacancy. These missed their lab check: 20 in HSE06, mostly in GaN, were too large by 0.17 eV on average (53% of their mean), as an offset and not a factor, though changes within a host were good to 28%."], "members": [{"member": "F_i", "note": "Its own record has further notes. HSE06's, DD-r²SCAN's, HISS's and r²SCAN's rest on an extended curve.", "HSE06": 1.48, "DD-r²SCAN": 1.55, "HISS": 1.67}, {"member": "v_In–F_i", "note": "It lies on site 2 of In's 2 kinds (6 O at a mean 2.19 Å in the crystal). -1 is never the stable charge. Its own record has further notes. HSE06's, DD-r²SCAN's, HISS's and r²SCAN's rest on an extended curve.", "HSE06": 1.5, "DD-r²SCAN": 1.64, "HISS": 1.76, "r²SCAN": 1.05}, {"member": "F_i–F_i", "note": "Its own record has further notes. HSE06's, DD-r²SCAN's, HISS's and r²SCAN's rest on an extended curve.", "HSE06": 1.47, "DD-r²SCAN": 1.57, "HISS": 1.67}, {"member": "Mg_In–F_i", "note": "It lies on site 1 of In's 2 kinds (6 O at a mean 2.18 Å in the crystal). Its own record has further notes. HSE06's, DD-r²SCAN's, HISS's and r²SCAN's rest on an extended curve.", "HSE06": 1.0, "DD-r²SCAN": 1.19, "HISS": 1.34}, {"member": "Zn_In–F_i", "note": "It lies on site 1 of In's 2 kinds (6 O at a mean 2.18 Å in the crystal). Its own record has further notes.", "HSE06": 1.3, "DD-r²SCAN": 1.4, "HISS": 1.52}, {"member": "Ga_In–F_i", "note": "It lies on site 1 of In's 2 kinds (6 O at a mean 2.18 Å in the crystal). HSE06's and r²SCAN's rest on an extended curve.", "HSE06": 1.44, "DD-r²SCAN": 1.54, "HISS": 1.65}]}, {"quantity": "the classical barrier to capturing an electron, in eV, where the level is in the gap and the curves give one under 2.5", "methods_and_checks": ["DFT, in supercells of 120 to 224 sites, with the screened hybrid HSE06, r²SCAN with 1/ε∞ of exact exchange (DD-r²SCAN), the middle-range hybrid HISS and plain r²SCAN. Each has its own band edges and its own curves, along the line between the two charges' minima. A small v is a vacancy. These missed their lab check: half of 16 in HSE06 were 0.12 to 2.3 eV where the measured activation energy is under 0.09, so a high one doesn't show that the real capture is slow."], "members": [{"member": "F_i", "note": "Its own record has further notes.", "HSE06": 0.0, "DD-r²SCAN": 0.01, "HISS": 0.01, "r²SCAN": 0.0}, {"member": "v_In–F_i", "note": "It lies on site 2 of In's 2 kinds (6 O at a mean 2.19 Å in the crystal). -1 is never the stable charge. Its own record has further notes. HISS's rests on an extended curve.", "DD-r²SCAN": 0.08, "HISS": 0.08}, {"member": "F_i–F_i", "note": "Its own record has further notes. HSE06's, DD-r²SCAN's and r²SCAN's rest on an extended curve.", "HSE06": 0.0, "DD-r²SCAN": 0.04, "HISS": 0.03, "r²SCAN": 0.02}, {"member": "Mg_In–F_i", "note": "It lies on site 1 of In's 2 kinds (6 O at a mean 2.18 Å in the crystal). Its own record has further notes. r²SCAN's rests on an extended curve.", "HSE06": 0.09, "r²SCAN": 0.03}, {"member": "Zn_In–F_i", "note": "It lies on site 1 of In's 2 kinds (6 O at a mean 2.18 Å in the crystal). Its own record has further notes.", "HSE06": 0.0, "DD-r²SCAN": 0.01, "HISS": 0.01}, {"member": "Ga_In–F_i", "note": "It lies on site 1 of In's 2 kinds (6 O at a mean 2.18 Å in the crystal).", "HSE06": 0.01, "DD-r²SCAN": 0.0, "HISS": 0.0, "r²SCAN": 0.02}]}, {"quantity": "the classical barrier to capturing a hole, in eV, where the level is in the gap and the curves give one under 2.5", "methods_and_checks": ["DFT, in supercells of 120 to 224 sites, with the screened hybrid HSE06, r²SCAN with 1/ε∞ of exact exchange (DD-r²SCAN), the middle-range hybrid HISS and plain r²SCAN. Each has its own band edges and its own curves, along the line between the two charges' minima. A small v is a vacancy. These missed their lab check: half of 16 in HSE06 were 0.12 to 2.3 eV where the measured activation energy is under 0.09, so a high one doesn't show that the real capture is slow."], "members": [{"member": "F_i", "note": "Its own record has further notes. HSE06's, DD-r²SCAN's, HISS's and r²SCAN's rest on an extended curve.", "HSE06": 0.02, "DD-r²SCAN": 0.02, "HISS": 0.0}, {"member": "v_In–F_i", "note": "It lies on site 2 of In's 2 kinds (6 O at a mean 2.19 Å in the crystal). -1 is never the stable charge. Its own record has further notes. HSE06's, DD-r²SCAN's, HISS's and r²SCAN's rest on an extended curve."}, {"member": "F_i–F_i", "note": "Its own record has further notes. HSE06's, DD-r²SCAN's, HISS's and r²SCAN's rest on an extended curve.", "HSE06": 0.06, "DD-r²SCAN": 0.0, "HISS": 0.01}, {"member": "Mg_In–F_i", "note": "It lies on site 1 of In's 2 kinds (6 O at a mean 2.18 Å in the crystal). Its own record has further notes. HSE06's, DD-r²SCAN's, HISS's and r²SCAN's rest on an extended curve.", "HSE06": 0.01, "DD-r²SCAN": 0.01, "HISS": 0.0, "r²SCAN": 0.05}, {"member": "Zn_In–F_i", "note": "It lies on site 1 of In's 2 kinds (6 O at a mean 2.18 Å in the crystal). Its own record has further notes. HSE06's, DD-r²SCAN's and HISS's rest on an extended curve.", "HSE06": 0.01, "DD-r²SCAN": 0.0, "HISS": 0.01}, {"member": "Ga_In–F_i", "note": "It lies on site 1 of In's 2 kinds (6 O at a mean 2.18 Å in the crystal). HSE06's, DD-r²SCAN's, HISS's and r²SCAN's rest on an extended curve.", "HSE06": 0.0, "DD-r²SCAN": 0.02, "HISS": 0.0, "r²SCAN": 0.05}]}]}